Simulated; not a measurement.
{"formula": "SrHfF6", "space_group": "P2_1/c", "property": "Seebeck coefficient against doping and temperature", "of": {"carriers": "electrons"}, "method": {"name": "Boltzmann equation at a constant relaxation time, on r²SCAN's bands with spin–orbit coupling", "program": "The DFT code and BoltzTraP2 26.3.1", "known_error": "In our only tests with gaps over 1 eV in r²SCAN, on three oxides and TiCoSb, whose gaps reach 2.2 eV, it fell short of all 14 measured coefficients, typically by a third. Our checks add no k-points between the lines that a note describes, so a value can occasionally be off by several times what they show, above all where many bands cross near an edge, as in a supercell."}, "notes": ["Each mass is that of one parabolic band with as many electrons and the same conductivity or Seebeck coefficient.", "The values without an axis are for grains of all orientations side by side. In so low a symmetry the axes are the conductivity's principal ones, which are found anew at each doping and temperature.", "While one sign of carrier conducts, the coefficient depends on how the relaxation time changes with energy, and not on its length. The second set of values has scattering in proportion to the density of states, which in doped crystals missed measurements by more, nearly always falling short, and sometimes had the wrong sign.", "Doping only moves the Fermi level in the static crystal's bands, which is crude at 10²¹ per cm³. Phonon drag and polarons are left out, and whether the crystal can be so doped or so heated isn't calculated.", "The remaining notes are on the crystal's structure and ground state.", "A real form can lie above another if it is made at high pressure or temperature. DFT can also misrank two forms, as r²SCAN puts rutile above anatase, and hcp Co above bcc.", "The gap of a halide in r²SCAN is typically 25 to 35% too narrow, by our tests."], "caution": "Some of these results are doubtful; see the notes after them.", "values": {"net_doping_per_cm3": [1e+18, 1e+19, 1e+20, 1e+21], "seebeck_coefficient_microvolt_per_K": {"300 K": [-542, -347, -174, -68], "600 K": [-755, -557, -362, -195], "900 K": [-847, -648, -451, -266]}, "seebeck_coefficient_with_scattering_by_density_of_states_microvolt_per_K": {"300 K": [-484, -289, -110, 34], "600 K": [-675, -476, -281, -106], "900 K": [-770, -571, -375, -193]}, "seebeck_coefficient_by_axis_microvolt_per_K": {"best conducting": {"300 K": [-545, -350, -176, -74], "600 K": [-756, -558, -364, -195], "900 K": [-843, -645, -448, -261]}, "second": {"300 K": [-547, -352, -180, -80], "600 K": [-760, -562, -367, -198], "900 K": [-847, -649, -452, -265]}, "third": {"300 K": [-534, -339, -163, -43], "600 K": [-746, -548, -354, -189], "900 K": [-851, -653, -456, null]}}, "conductivity_over_relaxation_time_1e18_per_ohm_m_s": {"300 K": [0.0072, 0.069, 0.49, 1.4], "600 K": [0.0012, 0.012, 0.12, 0.86], "900 K": [0.00075, 0.0074, 0.073, 0.66]}, "conductivity_over_relaxation_time_by_axis_1e18_per_ohm_m_s": {"best conducting": {"300 K": [0.0079, 0.076, 0.54, 1.6], "600 K": [0.0014, 0.014, 0.13, 0.97], "900 K": [0.00083, 0.0083, 0.082, 0.74]}, "second": {"300 K": [0.0072, 0.069, 0.5, 1.6], "600 K": [0.0013, 0.013, 0.12, 0.93], "900 K": [0.0008, 0.008, 0.079, 0.71]}, "third": {"300 K": [0.0065, 0.062, 0.43, 1.1], "600 K": [0.001, 0.01, 0.096, 0.67], "900 K": [0.00061, 0.0061, 0.06, null]}}, "fermi_level_above_the_conduction_band_bottom_eV": {"300 K": [-0.11, -0.05, 0.01, 0.08], "600 K": [-0.35, -0.23, -0.11, 0.02], "900 K": [-0.59, -0.41, -0.23, -0.05]}, "conductivity_mass_in_electron_masses": {"300 K": [3.9, 4.1, 5.7, 20], "600 K": [23, 23, 24, 33], "900 K": [38, 38, 38, 43]}, "seebeck_mass_in_electron_masses": {"300 K": [1.5, 1.5, 1.6, 2.3], "600 K": [3.8, 3.8, 3.9, 4.6], "900 K": [5.1, 5.1, 5.2, 5.5]}, "highest_power_factor_over_relaxation_time_1e10_W_per_m_K2_s": {"300 K": 1.5, "600 K": 3.2, "900 K": 4.6}, "doping_at_that_power_factor_per_cm3": {"300 K": 9e+19, "600 K": 1e+21, "900 K": 1e+21}, "seebeck_coefficient_at_that_power_factor_microvolt_per_K": {"300 K": -181, "600 K": -195, "900 K": -266}, "gap_of_these_bands_eV": 8.12}, "structure": {"cell": {"a": 5.983, "b": 6.031, "c": 14.378, "beta": 99.05}, "sites": [["Sr", "4e", 0.1498, 0.0975, 0.1384], ["Hf", "4e", 0.3248, 0.1363, 0.4021], ["F", "4e", 0.1031, 0.6041, 0.911], ["F", "4e", 0.1079, 0.2115, 0.7935], ["F", "4e", 0.1347, 0.1383, 0.9619], ["F", "4e", 0.405, 0.4988, 0.7836], ["F", "4e", 0.4127, 0.1067, 0.5534], ["F", "4e", 0.4281, 0.644, 0.5916]], "relaxed_in": "r²SCAN", "starting_structure": "a measured one from the Crystallography Open Database"}, "ground_state": {"method": "r²SCAN", "program": "dft", "energy_above_hull_meV_per_atom": 15, "magnetic_order": "none"}, "notes_on_the_results": {"notes": ["The bands have a gap of 8.12 eV, against a gap of 8.12 eV without spin–orbit coupling.", "The sums count the calculated bands' states within 1.2 eV of the band edges, with BoltzTraP2's limit on the Fermi function's argument (fd._FD_XMAX) set to 60. For the second set, our script finds the mean squared velocity at each energy in bins of 0.005 meV, on up to eight randomly shifted k-meshes.", "BoltzTraP2 interpolated the bands from 287 k-points that symmetry leaves distinct, and misses further points near the edges by about 1 meV. The crystal's lattice planes lie up to 14.2 Å apart, so each k-point near a band edge was put on a line of 16 across the zone, at right angles to those planes. As a check, the sums were repeated with lines of half as many, and with a Fourier series that is smoother from one line to the next, each time with other random shifts. That changes the given tables of Seebeck coefficients and conductivities by 5% or less, with a coefficient's size taken as at least 86 μV/K and at most 500. Any that it changes by over 5%, or doesn't give, is null, as is an axis's coefficient wherever its conductivity is. So is any mass or power factor that rests on one, or itself changes by over 10%, or whose best doping isn't settled.", "The highest power factor is sought among the dopings of 10¹⁷ to 10²¹ per cm³ that give the coefficient the carriers' own sign, and leave the Fermi level within 0.5 eV of the gap. At 600 and 900 K it is still rising at one of those limits.", "The remaining notes are on the crystal's structure and ground state.", "The crystal lies 15 meV per atom above another structure of this formula, one from OQMD in space group Cmme."]}, "run_times": {"this_property": ["r²SCAN+SOC single point with band energies, 3 runs (32 atoms, 24 k-points): from 44 s (bands at 5 k-points) to 81 s (bands at 49 k-points) on 16 vCPUs (Intel Xeon), summing to 3.1 min.", "r²SCAN+SOC single point with band energies, 2 runs (32 atoms, 24 k-points): 2.4 min (bands at 125 k-points) and 5.4 min (bands at 126 k-points) on 16 vCPUs (Intel Xeon).", "BoltzTraP2, band interpolation and Boltzmann transport, 3 runs (32 atoms, 48 bands): from 48 s to 62 s (both of those: 287 irreducible k-points) on 4 vCPUs (Intel Xeon), summing to 2.6 min.", "Together these used 3.1 vCPU-hours."]}}